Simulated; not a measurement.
{"formula": "Ni3Pd", "space_group": "I4/mmm", "property": "electric field gradients and quadrupole couplings", "method": {"name": "r²SCAN", "program": "our DFT code", "known_error": "In our tests on 74 crystals, none a known magnet or with a U, 83 quadrupole couplings lay typically 10% from the measured ones, but small ones can be far off, and in four salts with nearly degenerate d orbitals Fe's Mössbauer splittings were mostly 1.6 to 3 times too large."}, "notes": ["The gradients are for atoms at rest. Vzz is the tensor's principal value of largest size. A coupling is the size of eQVzz/h, for the isotope's tabulated quadrupole moment Q (Stone, IAEA, INDC(NDS)-0833, 2021). A site's number counts its element's sites in the structure's order.", "The gradient at Pd is what is left of large parts that cancel. In our repeats of gradients over 0.3 × 10²¹ V/m² that passed our other checks, our DFT code's and VASP's sizes differed by over a quarter at 3 of 36 sites of Pd and 12 of 55 of Pt.", "The gradients are those of the magnetic state, whose order, uneven filling of the orbitals or slight distortion can give a site a gradient or an asymmetry that the structure's symmetry forbids. Where it makes a site's atoms differ, the largest is given. An NQR line leaves out the hyperfine field of that order, which would split it.", "The remaining notes are on the crystal's structure and ground state.", "r²SCAN can give a metal moments that are too large, or that the real one lacks, and can choose the wrong order."], "caution": "Some of these results are doubtful; see the notes after them.", "structure": {"cell": {"a": 3.61, "c": 7.205}, "sites": [["Ni", "2a", 0, 0, 0], ["Ni", "4d", 0, 0.5, 0.25], ["Pd", "2b", 0, 0, 0.5]], "relaxed_in": "r²SCAN", "starting_structure": "a calculated one from the Alexandria database"}, "values": {"sites": {"Ni1": {"Vzz_1e21_V_per_m2": 0.18, "asymmetry": 0.0, "Vzz_axis": "along c", "isotope": "61Ni", "quadrupole_coupling_size_MHz": 0.69, "highest_NQR_line_MHz": 0.345}, "Ni2": {"Vzz_1e21_V_per_m2": 0.06, "asymmetry": 0.0, "Vzz_axis": "along c", "isotope": "61Ni", "quadrupole_coupling_size_MHz": 0.247, "highest_NQR_line_MHz": 0.123}, "Pd": {"Vzz_1e21_V_per_m2": -0.56, "asymmetry": 0.0, "isotope": "105Pd", "quadrupole_coupling_size_MHz": 8.89, "highest_NQR_line_MHz": 2.67}}}, "ground_state": {"method": "r²SCAN", "program": "our DFT code", "energy_above_hull_meV_per_atom": 48, "magnetic_order": "ferromagnetic"}, "notes_on_the_results": {"notes": ["By Löwdin's projections, Ni1's d orbitals hold 8.78 electrons, and dxy + dx²−y² − (dxz + dyz)/2 − dz² is −0.04, with z along the axis of Vzz; Ni2's d orbitals hold 8.78 electrons, and dxy + dx²−y² − (dxz + dyz)/2 − dz² is +0.02, with z along the axis of Vzz. These counts move charge from anions to cations, so they compare only between sites with like neighbours, and to about 0.03 electron. A positive imbalance makes Vzz more positive, but uneven p orbitals, which aren't counted, often outweigh it.", "The gradient at Ni1 and Ni2 is less sure than the known error says. In our repeats of gradients over 0.3 × 10²¹ V/m² that passed our other checks, our DFT code's and VASP's sizes differed by over a quarter at 17 of 48 sites of Ni and 12 of 44 of Ir, against 4% of all others.", "At Pd, a coarser mesh of k-points may change the gradient by up to a quarter, or by 0.04 × 10²¹ V/m² where it is small."]}, "run_times": {"this_property": ["Our DFT code, r²SCAN single point with electric field gradients, 2 runs (4 atoms, spin-polarised): 41 s (8,192 k-points) and 83 s (21,296 k-points) on 16 vCPUs (AMD EPYC).", "Our DFT code, r²SCAN single point (4 atoms, 4,500 k-points, spin-polarised): 75 s on 4 vCPUs (AMD EPYC).", "Together these used 38 vCPU-minutes."]}}